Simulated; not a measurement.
{"defect": "Si in place of C (an antisite)", "place": "6.8 Å into the 4H-SiC from interface 1, 4H-SiC(11-20) under SiO₂", "stack": "SiO₂ on 4H-SiC(11-20)", "series": ["Si on the C site of 4H-SiC in a stack of SiO₂ on 4H-SiC(11-20), by its depth at interface 1, 4H-SiC(11-20) under SiO₂"], "model": "The clean cell has 247 atoms and is 10.7 × 10.1 Å in the plane. It repeats 15 Å of 4H-SiC and 11 Å of amorphous SiO₂, with no vacuum. In the plane the 4H-SiC has r²SCAN's lattice constant (a = 3.078 Å). The film is one small, fully bonded network of about 2.2 g/cm³, which stands in for the glass. Interface 1 has seven Si–O, four C–Si and three C–O bonds to the film. Interface 2 has seven Si–O, five C–Si and two C–O bonds to the film. The cell is one of 48 networks that were annealed by switching bonds under a model of springs, with four H atoms on chosen sorts of site. The learned potential PET-MAD relaxed the lowest, and r²SCAN chose among eight for a low energy, a clean gap, a small field in the channel and a usual density. The cell was aged until 47 anneals and pushes with PET-MAD proposed nothing that r²SCAN put 0.01 eV lower. r²SCAN then relaxed its atoms and its period. A real interface has many local structures, and this is only one.", "method": "Plane-wave PAW DFT in our DFT code, with waves that fade out about a cutoff of 510 eV and end at 561, the one k-point (¼, ¼, ¼) and 0.01 eV of Gaussian smearing. The meta-GGA r²SCAN and the screened hybrid HSE06 each relaxed all the atoms, at a fixed lattice. The learned potential PET-MAD, which knows no charge, relaxed 50 starts near this site and proposed 6 forms. Rough neutral single points, and then the relaxed states' orbitals, suggested which charges could be stable with the Fermi level between about -0.3 and 3.4 eV on HSE06's scale below. No charge past ±4 was tried, nor past ±2 in a cell that differs from the clean one only by an O atom or an added H. r²SCAN relaxed the likeliest forms, and some that were built by rule, with the charge +4, +3, +2, +1 or 0. In each charge that it held, it also relaxed any new form among the lowest two that another learned potential found from those forms and 32 or more distortions. That search had two rounds, whose starts and forms are counted together, repeats included. The second had more and other distortions, and handed up to twice as many forms to r²SCAN. HSE06 relaxed the lowest of them and further starts, with the charge +3, +2, +1 or 0. Each charge's lowest state was then solved again, in every functional, with a free spin and a search for lower electronic states. A charge counts only if it stays at the defect. Its periodic images are removed by this study's own solution of Komsa and Pasquarello's model, with a Gaussian charge and a fitted dipole between layers of calculated permittivity, lined up at the far atoms. As a check, HSE06 relaxed each state again in a cell of twice the area, without that search. A layer's band edges are calculated apart, in the same functional on a k-mesh, and lined up by the potential at its inner atoms. They are the bulk material's, and lack a thin layer's confinement, though a monolayer's are those of the lone sheet. A crystal's have r²SCAN's shift from spin–orbit coupling, which nothing else has, and a glass's lie in the tails of its bands. No energy has vibrations or temperature.", "known_errors": "Against 10 measured levels of dangling bonds at Si and SiC under SiO₂, HSE06 was 0.58 eV off on average (28% of the gap). That failed our check, as it did no better between like cases than predicting no change. On Si its +1/0 levels were on average 0.31 eV too low (28%), and its 0/−1 levels 0.13 eV too high (12%). On SiC those of a C adatom over a second-layer C, which may not be the measured centre, were 2.01 eV too high (62%). On the hollow site, which was tried afterwards, its +1/0 level was 0.43 eV too low (13%), and its 0/−1 level 0.92 eV too high (28%). Against 46 measured levels of main-group defects in bulk crystals, placed in the middle of such stacks' channels, HSE06 gave a value for 43, and was 0.13 eV off on average (7% of the gap). That missed our marks, but beat predicting no change between like cases. Against 24 measured levels of transition metals placed likewise, HSE06 was 0.18 eV off on average (13% of the gap). That passed our check. Against 9 measured levels in insulators, which are less surely assigned, HSE06 gave a value for 7, and was 0.54 eV off on average (8% of the insulator's calculated gap), mostly too low. That missed our marks, but beat predicting no change between like cases. Against 36 measured valence offsets at insulators, HSE06 was 0.73 eV off on average (36% of their size), mostly too low. That missed our marks, but beat predicting no change between like cases. HSE06's isotropic hyperfine couplings were a median of 22% from 9 measured ones. That missed our marks, but beat predicting no change between like cases. A 4×4 k-mesh moved r²SCAN's formation energies of seven defects by up to 0.03 eV (about 1%) in a stack on Si that is 12 Å wide, and a Si vacancy's by 0.18 eV (about 5%) in one of 11 Å. The search for forms had one round unless the method says two, and it can miss a lower one, above all in a glass. After one round, a harder search put some charge over 0.1 eV lower in r²SCAN in 18 of 70 random defects, by 0.55 eV on average (19% of those formation energies) and up to 1.3. After two, a third round did so in 8 of 50 others, by 0.47 eV on average (23% of those formation energies) and up to 1.0. A state with fewer than two unpaired electrons had our DFT code's light search for lower electronic states, and its standard one lowered none of 180 such states. In 139 defects, VASP's r²SCAN levels on the same structures differed by 0.02 eV on average (0.8% of the first layer's HSE06 gap).", "notes": ["At a level outside the gap of 4H-SiC, one of the two charges would in time give its carrier to those bands. It stays at the defect here, since this thin cell's gap is wider or its own atoms hold it."], "conventions": "Edges, levels and orbitals count from each functional's own valence edge of 4H-SiC, where that layer comes nearest to the defect. A formation energy has the Fermi level there, and exchanges atoms with Si and graphite. A solid element has its r²SCAN structure, a dense k-mesh, and no spin unless it's Cr, Mn, Fe, Co or Ni. Atoms keep their numbers in the clean stack. The near atoms' places count from the defect's centre, with z across the layers. Each is at its periodic image nearest that, so a bond may cross the cell's edge. An IAO charge is an atom's charge in our DFT code's intrinsic atomic orbitals. A distortion includes any shift of whole layers against each other, which so small a cell can exaggerate.", "the_site_in_the_clean_stack_in_HSE06": {"atoms": [{"atom": "C90", "bonds_angstrom": ["Si 1.884", "Si 1.885", "Si 1.888", "Si 1.889"], "bond_angles_degrees": [109.3, 109.3, 109.3, 109.5, 109.7, 109.8], "iao_charge": -1.05}]}, "band_edges_eV": {"HSE06": {"4H-SiC": {"valence": 0.0, "conduction": 3.13}, "amorphous SiO₂": {"valence": -2.38, "conduction": 5.09}}, "HISS": {"4H-SiC": {"valence": 0.0, "conduction": 3.67}, "amorphous SiO₂": {"valence": -2.7, "conduction": 5.84}}, "TASK": {"4H-SiC": {"valence": 0.0, "conduction": 2.96}, "amorphous SiO₂": {"valence": -2.2, "conduction": 6.3}}, "r²SCAN": {"4H-SiC": {"valence": 0.0, "conduction": 2.6}, "amorphous SiO₂": {"valence": -1.98, "conduction": 4.39}}, "G₀W₀ from HSE06, in the bulk crystal, on HSE06's scale, with no like correction to the defect's levels": {"known_error": "G₀W₀'s edges aren't shown to be better than the hybrids'. It has no vertex terms or vibrations, its gap of Si is 1.41 eV, or 26% over the 1.12 measured at room temperature, and a start from r²SCAN made seven crystals' gaps 6 to 15% narrower.", "4H-SiC": {"valence": -0.68, "conduction": 3.01}}}, "lowest held charges as the Fermi level rises through the gap of 4H-SiC": {"HSE06": ["+1", "0"], "HISS": ["+1", "0"], "TASK": ["+1", "0"], "r²SCAN": ["+1", "0"]}, "charge_transition_levels": [{"charges": "+2/+1", "eV": {"HSE06": -0.22, "HISS": -0.12, "TASK": -0.38}, "against 4H-SiC": {"under the valence edge": ["HSE06", "HISS", "TASK"]}, "in_HSE06": {"both_charges_can_be_the_lowest": true, "mass_weighted_distortion_angstrom_root_u": 1.2, "from the edges of 4H-SiC, eV": {"over_valence": -0.22, "under_conduction": 3.36}, "from the edges of amorphous SiO₂, eV": {"over_valence": 2.16, "under_conduction": 5.31}, "at the fixed atoms of charge +2": {"vertical_level_eV": 0.14, "relaxation_energy_eV": 0.36}, "eV in a cell of twice the area": -0.23}}, {"charges": "+1/0", "eV": {"HSE06": 0.27, "HISS": 0.42, "TASK": 0.04, "r²SCAN": 0.04}, "against 4H-SiC": {"in the gap": ["HSE06", "HISS", "TASK", "r²SCAN"]}, "in_HSE06": {"both_charges_can_be_the_lowest": true, "mass_weighted_distortion_angstrom_root_u": 0.9, "from the edges of 4H-SiC, eV": {"over_valence": 0.27, "under_conduction": 2.87}, "from the edges of amorphous SiO₂, eV": {"over_valence": 2.65, "under_conduction": 4.83}, "at the fixed atoms of charge +1": {"vertical_level_eV": 0.64, "relaxation_energy_eV": 0.38}, "at the fixed atoms of charge 0": {"vertical_level_eV": -0.03, "relaxation_energy_eV": 0.3}, "eV in a cell of twice the area": 0.27}}], "U = E(q+1) + E(q−1) − 2E(q), in eV, by q": {"+1": {"HSE06": 0.49, "HISS": 0.54, "TASK": 0.42}}, "charge_states": [{"charge": "+2", "formation_energy_eV": {"HSE06": 4.08, "HISS": 3.97}, "in_HSE06": {"net_spin_moment_mu_B": 2, "atoms": [{"atom": "Si248", "bonds_angstrom": {"Si103": 2.175, "Si71": 2.238, "Si91": 2.241, "Si89": 2.258}, "bond_angles_degrees": [105.5, 107.7, 108.6, 110.6, 111.8, 112.3], "iao_charge": 0.01}], "new_bonds_angstrom": {"Si71–Si248": 2.24, "Si89–Si248": 2.26, "Si91–Si248": 2.24, "Si103–Si248": 2.17}, "largest_move_of_a_host_atom_angstrom": {"within 5 Å": 0.39, "beyond": 0.12}, "hirshfeld_spins": {"Si248": 0.45, "Si89": 0.14, "Si91": 0.12, "Si71": 0.12}, "hyperfine_couplings_MHz": [{"atom": "Si248", "isotope": "Si-29", "isotropic": -4.3, "principal_values": [-33.1, -24.6, 44.7]}, {"atom": "Si89", "isotope": "Si-29", "isotropic": 9.9, "principal_values": [-11.3, 20.4, 20.7]}, {"atom": "C82", "isotope": "C-13", "isotropic": 9.4, "principal_values": [4.2, 5.4, 18.7]}, {"atom": "C70", "isotope": "C-13", "isotropic": 7.8, "principal_values": [2.5, 3.4, 17.4]}], "localised_orbitals": [{"eV": -0.02, "spin": "down", "filling": 0.0, "share_on_the_near_atoms": 0.69, "largest_shares": {"Si248": 0.22, "Si71": 0.09, "C70": 0.07, "Si91": 0.07}}, {"eV": 0.02, "spin": "down", "filling": 0.0, "share_on_the_near_atoms": 0.74, "largest_shares": {"Si248": 0.24, "Si89": 0.11, "C82": 0.07, "Si91": 0.05}}], "included_correction_for_periodic_images_eV": 0.27, "near_atoms_angstrom": {"Si248": [-0.03, 0.0, 0.04], "Si91": [2.08, 0.74, -0.04], "Si71": [-1.0, 0.74, -1.84], "Si103": [-1.04, 0.75, 1.82], "Si89": [0.03, -2.26, -0.02], "C82": [-1.8, -2.51, 0.02], "C100": [0.92, -2.52, 1.56], "C70": [-2.69, 0.02, -1.55], "C110": [2.68, 0.03, 1.57], "C68": [0.93, -2.54, -1.59], "C92": [1.81, 2.58, 0.01], "Si85": [-0.01, 3.15, 0.01], "C78": [2.73, 0.02, -1.6], "C104": [-0.92, 2.61, 1.57], "C58": [0.03, 0.01, -3.18], "C102": [-2.75, 0.04, 1.61], "C122": [-0.02, 0.02, 3.19]}}, "change of HSE06's formation energy in a cell of twice the area, eV": -0.01}, {"charge": "+1", "formation_energy_eV": {"HSE06": 3.86, "HISS": 3.85, "r²SCAN": 4.21}, "in_HSE06": {"net_spin_moment_mu_B": 1, "atoms": [{"atom": "Si248", "bonds_angstrom": {"Si89": 2.161, "Si103": 2.17, "Si71": 2.181, "Si91": 2.249}, "bond_angles_degrees": [105.4, 107.9, 108.0, 111.5, 111.6, 112.1], "iao_charge": -0.12}], "new_bonds_angstrom": {"Si71–Si248": 2.18, "Si89–Si248": 2.16, "Si91–Si248": 2.25, "Si103–Si248": 2.17}, "largest_move_of_a_host_atom_angstrom": {"within 5 Å": 0.31, "beyond": 0.12}, "hirshfeld_spins": {"Si248": 0.23, "Si91": 0.14, "C110": 0.07, "C92": 0.05}, "hyperfine_couplings_MHz": [{"atom": "Si248", "isotope": "Si-29", "isotropic": -3.8, "principal_values": [-98.4, 42.9, 44.0]}, {"atom": "Si91", "isotope": "Si-29", "isotropic": -6.7, "principal_values": [-59.1, 19.1, 19.8]}, {"atom": "C110", "isotope": "C-13", "isotropic": 17.4, "principal_values": [8.3, 8.6, 35.3]}, {"atom": "C70", "isotope": "C-13", "isotropic": 12.4, "principal_values": [5.8, 5.9, 25.6]}], "localised_orbitals": [{"eV": 0.47, "spin": "down", "filling": 0.0, "share_on_the_near_atoms": 0.74, "largest_shares": {"Si248": 0.23, "Si91": 0.14, "C110": 0.07, "C78": 0.05}}], "included_correction_for_periodic_images_eV": 0.06, "near_atoms_angstrom": {"Si248": [-0.04, -0.02, 0.01], "Si89": [0.04, -2.18, 0.0], "Si71": [-0.97, 0.76, -1.8], "Si103": [-1.01, 0.75, 1.8], "Si91": [2.07, 0.76, -0.02], "C110": [2.68, 0.02, 1.57], "C70": [-2.69, 0.03, -1.56], "C82": [-1.8, -2.54, 0.02], "C78": [2.71, 0.02, -1.59], "C100": [0.93, -2.57, 1.57], "Si85": [-0.01, 3.15, 0.0], "C68": [0.93, -2.56, -1.59], "C92": [1.82, 2.59, 0.01], "C102": [-2.73, 0.03, 1.59], "C104": [-0.92, 2.61, 1.57], "C58": [0.02, 0.02, -3.19], "C122": [-0.01, 0.01, 3.19]}}, "change of HSE06's formation energy in a cell of twice the area, eV": -0.02}, {"charge": "0", "formation_energy_eV": {"HSE06": 4.12, "HISS": 4.27, "r²SCAN": 4.24}, "in_HSE06": {"net_spin_moment_mu_B": 0, "atoms": [{"atom": "Si248", "bonds_angstrom": {"Si89": 2.15, "Si91": 2.154, "Si71": 2.157, "Si103": 2.159}, "bond_angles_degrees": [108.6, 109.0, 109.5, 109.7, 109.9, 110.1], "iao_charge": -0.27}], "new_bonds_angstrom": {"Si71–Si248": 2.16, "Si89–Si248": 2.15, "Si91–Si248": 2.15, "Si103–Si248": 2.16}, "largest_move_of_a_host_atom_angstrom": {"within 5 Å": 0.28, "beyond": 0.11}, "localised_orbitals": [{"eV": 0.09, "spin": "both", "filling": 1.0, "share_on_the_near_atoms": 0.6, "largest_shares": {"Si248": 0.17, "Si103": 0.09, "C122": 0.06, "Si71": 0.04}}, {"eV": 0.13, "spin": "both", "filling": 1.0, "share_on_the_near_atoms": 0.64, "largest_shares": {"Si248": 0.17, "Si91": 0.09, "C110": 0.06, "C70": 0.05}}], "included_correction_for_periodic_images_eV": 0.0, "near_atoms_angstrom": {"Si248": [0.0, 0.0, 0.0], "Si89": [0.02, -2.15, -0.01], "Si91": [2.02, 0.73, -0.01], "Si71": [-1.0, 0.73, -1.76], "Si103": [-1.01, 0.73, 1.76], "C82": [-1.81, -2.56, 0.02], "Si85": [0.0, 3.14, -0.01], "C100": [0.93, -2.56, 1.56], "C68": [0.93, -2.56, -1.58], "C70": [-2.73, 0.02, -1.58], "C110": [2.73, 0.03, 1.58], "C78": [2.74, 0.02, -1.6], "C102": [-2.74, 0.03, 1.6], "C104": [-0.91, 2.6, 1.57], "C122": [0.0, 0.01, 3.18], "C58": [0.01, 0.02, -3.18], "C92": [1.83, 2.6, 0.01]}}, "change of HSE06's formation energy in a cell of twice the area, eV": -0.02}], "to_add_to_HSE06's_formation_energies_eV": {"with Si from 4H-SiC that is in equilibrium with the element C": 0.55, "with C from 4H-SiC that is in equilibrium with the element Si": -0.55}, "charges_tried_and_not_held": {"HSE06": {"+3": "a hole lay in the stack's own filled states, wholly or in part"}, "r²SCAN": {"+4": "a hole lay in the stack's own filled states, wholly or in part", "+3": "a hole lay in the stack's own filled states, wholly or in part", "+2": "a hole lay in the stack's own filled states, wholly or in part"}}, "agreement_of_the_functionals": {"formation_energies_of_one_sign": "3 of 3"}, "run_times": ["r²SCAN relaxation in our DFT code (247 atoms): 31 s on 16 vCPUs (AMD EPYC).", "search of the defect's forms with the learned potential PET-MAD, 2 runs (247 atoms): 158 to 281 s each on 16 vCPUs (AMD EPYC, Intel Xeon).", "r²SCAN single point with a search for lower states in our DFT code (247 atoms): 78 s on 16 vCPUs (AMD EPYC).", "r²SCAN rough single points on the proposed forms in our DFT code, 2 runs (247 atoms): 107 to 145 s each on 16 vCPUs (Intel Xeon, Intel Xeon Platinum 8488C).", "r²SCAN relaxation in our DFT code, 15 runs (247 atoms): 9 to 34 s each on one H100.", "relaxations with a learned potential, and not DFT, 5 runs (247 atoms): 3 to 7 s each on one shared H100.", "r²SCAN single point with a search for lower states in our DFT code, 5 runs (247 atoms): 10 to 22 s each on one H100.", "HSE06 relaxation in our DFT code (247 atoms): 183 s on 16 vCPUs (AMD EPYC).", "HSE06 single point with a search for lower states in our DFT code (247 atoms): 29 s on one H200.", "HSE06 relaxation in our DFT code, 7 runs (247 to 494 atoms): 12 to 55 s each on one H100.", "HSE06 single point with a search for lower states in our DFT code, 6 runs (247 atoms): 27 to 114 s each on one H100.", "HISS single point with a search for lower states in our DFT code, 3 runs (247 atoms): 48 to 77 s each on one H100.", "HISS single point with a search for lower states in our DFT code (247 atoms): 47 s on one H200.", "TASK single point with a search for lower states in our DFT code, 3 runs (247 atoms): 10 to 20 s each on one H100.", "TASK single point with a search for lower states in our DFT code (247 atoms): 69 s on 16 vCPUs (AMD EPYC).", "HSE06 relaxation in our DFT code (494 atoms): 749 s on 32 vCPUs (AMD EPYC)."]}